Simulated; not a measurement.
{"formula": "C14H8Cu2N6O", "space_group": "C2/c", "property": "pair of antisites", "of": {"defect": "N and O on each other's sites", "charge": 0}, "method": {"name": "r²SCAN+rVV10 supercell, relaxed in a fixed cell", "program": "dft", "known_error": "It wasn't checked against measurement; in our tests larger cells changed it by up to 0.52 eV, and may change it by more where the two atoms aren't neighbours or leave their sites."}, "notes": ["Two nearby atoms of unlike elements, from among N and O, were exchanged in a supercell of 124 atoms that repeats every 9.6 Å, and all atoms were relaxed in the fixed cell.", "Only the neutral defect was calculated, though in a crystal with a gap a charged one may cost less.", "An element's sites are numbered in the order in which the structure lists them.", "The remaining notes are on the crystal's structure and ground state.", "r²SCAN+rVV10 puts Cu's and Ag's filled d levels too high, so such a compound's gap is typically 0.6 to 1.1 eV too narrow, and can close."], "values": {"energy_to_exchange_two_nearby_atoms_eV": -0.52}, "structure": {"cell": {"a": 9.617, "b": 15.542, "c": 9.269, "beta": 108.59}, "sites": [["Cu", "8f", 0.2116, 0.0508, 0.1653], ["C", "8f", 0.0065, 0.2029, 0.4224], ["C", "8f", 0.0482, 0.289, 0.4387], ["C", "8f", 0.0583, 0.3527, 0.1047], ["C", "8f", 0.1155, 0.2908, 0.7831], ["C", "8f", 0.2055, 0.004, 0.4858], ["C", "8f", 0.2043, 0.3282, 0.1619], ["C", "8f", 0.2361, 0.2408, 0.1701], ["O", "4e", 0, 0.7636, 0.25], ["N", "8f", 0.0754, 0.3713, 0.7713], ["N", "8f", 0.1337, 0.1781, 0.1306], ["N", "8f", 0.2067, 0.026, 0.3654], ["H", "8f", 0.0287, 0.4203, 0.0939], ["H", "8f", 0.0862, 0.1511, 0.4526], ["H", "8f", 0.163, 0.3066, 0.4843], ["H", "8f", 0.209, 0.1244, 0.8036]], "relaxed_in": "r²SCAN+rVV10", "starting_structure": "a measured one from the Crystallography Open Database"}, "ground_state": {"method": "r²SCAN+rVV10", "program": "dft", "energy_above_hull_meV_per_atom": 292, "magnetic_order": "none"}, "notes_on_the_results": {"notes": ["The cheapest pair is N3–O (4.97 Å), whose exchange takes −0.52 eV. Since that is below zero, the crystal is lower with some atoms exchanged than in this order.", "The mean distance to the atoms that were nearest to each site goes from 1.17 to 1.14 Å with O on N3's site (1 C) and from 1.35 to 1.34 Å with N on O's site (2 C). The distances that shorten by 0.4 Å or more, to under 3.6 Å, are 1 Cu–N from 3.53 to 3.13 Å, 1 C–Cu from 3.87 to 3.26 Å, 1 C–Cu from 4.12 to 3.38 Å, 1 Cu–H from 3.53 to 3.08 Å, 1 Cu–H from 4.00 to 3.30 Å and 1 Cu–H from 3.89 to 3.46 Å. One Cu atom moves by 0.7 Å.", "The crystal's gap in r²SCAN+rVV10 is 0.80 eV, and the swap leaves no level deep in it, and no free electrons or holes.", "A learned potential (PET-OMat) gave DFT its first guesses, and found no other low minimum by pushing the atoms around this pair, leaving aside any in which it goes back. Also relaxed: N3–O (4.51 Å), 0.14 eV higher; N2–O (3.59 Å), 1.23 eV higher; N2–O (3.47 Å), 1.63 eV higher. A further pair was relaxed only with that potential, which puts N1–O (2.21 Å) higher, though it can misrank them. The relaxation kept any symmetry that the pair has, which may be all that stops its atoms from going back.", "The remaining notes are on the crystal's structure and ground state.", "Its volume ends 5% smaller than in the measured structure from which it began. The calculation leaves out thermal and zero-point expansion."]}, "run_times": {"this_property": ["The learned potential PET-OMat, relaxations of a supercell with an antisite pair (124 atoms, 5 defect positions): 6.0 min on 16 vCPUs (AMD EPYC).", "r²SCAN+rVV10 relaxation in a fixed cell, 5 runs (124 atoms, 9 k-points): from 42 s (7 steps) to 1.7 min (9 steps) on 16 vCPUs, summing to 5.0 min.", "r²SCAN+rVV10 single point, 13 runs: from 12 s (62 atoms, 18 k-points) to 91 s (124 atoms, 30 k-points) on 16 vCPUs, summing to 11 min.", "Together these used 5.9 vCPU-hours.", "Its runs, timed or not, include those on the perfect crystal."]}}